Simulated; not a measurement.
{"formula": "Ca7Cu3", "space_group": "P6_3mc", "property": "electric field gradients and quadrupole couplings", "method": {"name": "r²SCAN", "program": "dft", "known_error": "In our tests on 74 crystals, 83 quadrupole couplings of various elements lay typically 10% from the measured ones, and within 25% four times in five, though small ones can be far off."}, "notes": ["The gradients are for atoms at rest. Vzz is the tensor's principal value of largest size. A coupling is the size of eQVzz/h, for the isotope's tabulated quadrupole moment Q (Stone, IAEA, INDC(NDS)-0833, 2021). A site's number counts its element's sites in the structure's order."], "caution": "Some of these results are doubtful; see the notes after them.", "values": {"sites": {"Ca1": {"Vzz_1e21_V_per_m2": 0.09, "asymmetry": 0.0, "isotope": "43Ca", "quadrupole_coupling_size_MHz": 0.085, "highest_NQR_line_MHz": 0.018}, "Ca2": {"Vzz_1e21_V_per_m2": 1.87, "asymmetry": 0.7, "isotope": "43Ca", "quadrupole_coupling_size_MHz": 1.84, "highest_NQR_line_MHz": 0.374}, "Ca3": {"Vzz_1e21_V_per_m2": 1.48, "asymmetry": 0.34, "isotope": "43Ca", "quadrupole_coupling_size_MHz": 1.46, "highest_NQR_line_MHz": 0.31}, "Cu": {"Vzz_1e21_V_per_m2": 2.34, "asymmetry": 0.4, "Vzz_axis": "at 47° to its shortest bond (to Ca)", "isotope": "63Cu", "quadrupole_coupling_size_MHz": 12.4, "highest_NQR_line_MHz": 6.37}}}, "structure": {"cell": {"a": 10.33, "c": 6.616}, "sites": [["Ca", "2b", "1/3", "2/3", 0], ["Ca", "6c", 0.1254, 0.8746, 0.2105], ["Ca", "6c", 0.4586, 0.5414, 0.519], ["Cu", "6c", 0.1885, 0.8115, 0.7875]], "relaxed_in": "r²SCAN", "starting_structure": "a guess, made by putting other elements into a known structure and scaling its cell"}, "ground_state": {"method": "r²SCAN", "program": "dft", "energy_above_hull_meV_per_atom": 42, "magnetic_order": "none"}, "notes_on_the_results": {"notes": ["By Löwdin's projections, Cu's d orbitals hold 9.79 electrons, and dxy + dx²−y² − (dxz + dyz)/2 − dz² is +0.01, with z along the axis of Vzz. These counts move charge from anions to cations, so they compare only between sites with like neighbours, and to about 0.03 electron. A positive imbalance makes Vzz more positive, but uneven p orbitals, which aren't counted, often outweigh it.", "At Ca1, Ca2 and Ca3, a coarser mesh of k-points may change the gradient by up to a quarter, or by 0.04 × 10²¹ V/m² where it is small."]}, "run_times": {"this_property": ["r²SCAN single point with electric field gradients, 2 runs (20 atoms): 18 s (200 k-points) and 29 s (490 k-points) on 16 vCPUs (AMD EPYC).", "r²SCAN single point (20 atoms, 200 k-points): 39 s on 16 vCPUs (Intel Xeon).", "Together these used 23 vCPU-minutes."]}}